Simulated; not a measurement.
{"material": "amorphous SiO₂/largely crystalline HfO₂ with an oxide layer of 75% Ta and 25% Be", "family": "dipole layers between amorphous silica and largely crystalline hafnia", "design": {"dopant": "Ta", "codopant": "Be", "share": 25}, "added_cations_1e14_per_cm2": {"Be": 1.81, "Ta": 5.44}, "method": "Learned potentials made this structure. NEP89 quenched the two films, and PET-MAD relaxed them, and then, with every mass set to 25 u, melted the middle of the stack at 5000 K, held it at 3200 K for 4.5 ps, cooled it to 1400 K in 9 ps and then to 100 K, and relaxed it. r²SCAN at 500 eV (PAW, Γ point, dipole correction) then relaxed it for up to 12 steps, towards 0.12 eV/Å. Atoms tagged 0 stayed where the potentials put them, and those tagged 2 moved as one body. The undoped stacks' and crystalline oxides' values were calculated beforehand in the DFT code, with the same PAW files. A threshold shift is the vacuum step of a blank, which is the same stack with a layer of HfO₂, less this stack's.", "check_against_measurements": "This method missed its check: for six elements, differences between mean shifts were 0.32 V off, where 0.25 was allowed and predicting no change gives 0.44. That supports a large change's direction, and not its size. The other quantities are unchecked. No measured shift was compared for Be.", "limits": "There is no silicon channel, gate metal or fixed charge, and the layer was put at the interface by hand. The potentials have no explicit long-range electrostatics. PET-MAD's energies favour large dipoles more than r²SCAN's do, so it probably exaggerates differences between layers. The slab's free faces can set its gap. The melt's height is fixed by an assumed volume for each oxide, which the added thickness mostly repeats.", "note": "This is one small glass. Its step scatters from glass to glass by 0.6 to 1.2 V, depending on the layer, so only the mean of many is a prediction. A state's shares are as the DFT code divides it among the atoms, and another division would give other shares.", "zero_of_the_shifts": "The blank only adds HfO₂ to HfO₂, which should shift nothing, yet its vacuum step lies 0.26 ± 0.05 V from that of the stack with no layer, for an unknown cause. So the zero of these shifts is unsure by about that much, and those from the blank were mostly more negative than the measured ones. This layer's mean shift is negative from the blank and positive from the stack with no layer, so the calculation doesn't show which way it moves a threshold.", "threshold_shift_of_all_cells_V": {"mean": -0.051, "standard_error": 0.069, "cells": 128, "mean_from_the_stack_with_no_layer": 0.214}, "r2SCAN": {"vacuum_step_hafnia_less_silica_eV": -1.775, "slab_gap_eV": 3.718, "highest_filled_state_shares": {"O": 0.95, "Si": 0.03, "Hf": 0.0, "Be": 0.02, "Ta": 0.0}, "lowest_empty_state_shares": {"O": 0.37, "Si": 0.01, "Hf": 0.04, "Be": 0.01, "Ta": 0.58}, "threshold_shift_V": 0.508, "largest_force_left_eV_per_angstrom": 0.109, "dopants": {"Be": {"effective_coordination_number": 3.3, "oxygen_bond_angstrom": 1.604, "share_of_its_oxygens_on_Si": 0.4, "share_of_its_oxygens_on_Hf": 0.2}, "Ta": {"effective_coordination_number": 4.56, "oxygen_bond_angstrom": 1.916, "share_of_its_oxygens_on_Si": 0.25, "share_of_its_oxygens_on_Hf": 0.5}}, "Si_O_Si_bridges": 44, "oxygens_on_one_Si": 8, "O_O_bonds": 0}, "structure_from_the_learned_potentials": {"cell_angstrom": [10.5, 10.5, 29.0], "elements": "O O Si O O O O O O Si Si O Si Si Si O O O Si O O O Si O O O Si Si O O Si O O O Si O Si O O Si O O O O O Si O Si O Si Si O O Si Si Si O O O O O Si O O O O Si Si O O O O Hf O O Hf Hf O O Hf O O O Hf O O O O O O O O O Hf O O O Hf Hf O O Hf O Hf O O Hf O Hf O Hf O O O Hf O Hf Hf O O O O O Hf Hf O Hf Hf Hf Hf O O O O O O Hf O O O O Hf O O Be O O O Ta O O O O Ta O O Ta O O O Ta O O Ta O O O Ta Be", "tags": "0111101110000010111110111110000101101110001000100110001101101110110101012112212111112221121122221122211112222121211112222211211211111122112222221111111111111111111111111", "positions_angstrom": [[4.499, 5.243, 7.977], [1.872, 2.154, 9.49], [5.22, 4.735, 12.08], [8.28, 7.236, 13.425], [1.634, 8.603, 14.369], [5.368, 9.921, 7.806], [6.438, 5.44, 12.899], [9.788, 0.327, 10.246], [0.081, 6.135, 10.102], [0.792, 3.009, 8.627], [7.914, 2.068, 6.353], [8.447, 5.785, 8.486], [2.76, 0.124, 5.612], [0.438, 2.083, 5.842], [9.049, 6.542, 9.765], [2.792, 8.955, 5.199], [2.944, 9.53, 12.177], [8.932, 8.164, 9.539], [2.418, 9.88, 13.678], [8.185, 6.055, 11.048], [0.506, 8.506, 10.955], [0.823, 3.657, 5.458], [3.988, 10.003, 11.027], [6.19, 1.216, 9.772], [8.258, 9.398, 11.675], [8.107, 2.426, 10.974], [3.007, 2.452, 10.57], [3.788, 9.513, 8.0], [1.086, 4.467, 7.908], [6.609, 2.054, 5.348], [2.963, 7.455, 6.03], [4.954, 5.693, 10.765], [4.731, 3.863, 5.722], [5.71, 3.269, 11.548], [3.866, 5.38, 9.564], [4.02, 1.155, 5.194], [1.29, 6.951, 10.857], [1.514, 0.734, 13.628], [5.469, 9.394, 11.38], [8.201, 5.135, 7.029], [9.337, 1.757, 5.6], [6.716, 5.608, 6.46], [10.345, 2.1, 12.161], [8.079, 3.522, 7.057], [2.84, 0.066, 7.232], [6.01, 0.874, 8.222], [3.584, 3.818, 9.94], [5.057, 2.26, 5.88], [9.622, 5.495, 6.259], [9.597, 1.893, 10.74], [6.588, 1.986, 11.16], [3.342, 8.028, 7.507], [1.396, 0.926, 5.152], [5.08, 5.308, 6.447], [1.205, 2.217, 13.01], [7.966, 5.859, 12.613], [7.493, 1.018, 7.543], [3.92, 1.135, 10.853], [4.034, 4.51, 13.171], [1.676, 6.366, 6.047], [2.6, 6.415, 9.889], [6.788, 9.822, 12.265], [10.023, 2.989, 9.602], [4.261, 6.503, 5.649], [3.508, 9.445, 9.593], [8.948, 4.775, 13.37], [0.707, 5.04, 6.396], [9.544, 9.24, 10.629], [0.707, 1.94, 7.424], [2.361, 2.71, 12.008], [5.08, 1.998, 7.493], [6.587, 0.922, 12.372], [9.096, 4.739, 22.309], [4.0, 0.001, 18.22], [3.533, 2.226, 15.085], [3.845, 2.152, 23.414], [7.345, 2.153, 23.416], [0.226, 10.287, 18.34], [5.594, 6.101, 23.789], [2.053, 9.311, 18.206], [2.152, 10.28, 20.075], [5.572, 5.055, 20.149], [3.686, 2.77, 18.245], [9.176, 8.963, 18.062], [0.341, 8.875, 22.033], [9.097, 3.296, 23.838], [3.844, 8.874, 22.03], [1.644, 6.612, 12.373], [5.484, 7.614, 19.896], [3.848, 6.153, 21.831], [7.272, 4.939, 18.203], [3.945, 7.913, 17.678], [7.339, 8.873, 22.031], [9.089, 9.987, 22.316], [7.342, 6.154, 21.831], [9.09, 0.853, 23.788], [2.178, 5.045, 20.117], [0.395, 6.394, 19.774], [5.592, 9.991, 22.319], [7.349, 3.624, 22.022], [2.094, 3.294, 23.832], [0.29, 1.205, 19.764], [5.683, 2.327, 19.698], [5.562, 3.666, 18.128], [0.571, 8.209, 17.112], [0.345, 6.155, 21.829], [5.597, 4.741, 22.307], [5.593, 0.856, 23.795], [0.341, 7.398, 23.419], [9.036, 10.295, 20.212], [3.843, 7.399, 23.419], [4.152, 5.39, 18.089], [9.088, 8.542, 23.843], [2.229, 4.314, 16.467], [9.131, 3.828, 18.387], [2.047, 7.586, 19.503], [7.27, 6.348, 19.648], [0.343, 2.151, 23.413], [2.092, 6.099, 23.785], [3.847, 3.623, 22.021], [2.093, 0.852, 23.786], [0.34, 0.904, 21.829], [8.013, 1.344, 15.106], [7.459, 1.177, 19.792], [7.339, 7.398, 23.42], [9.342, 7.584, 19.499], [1.923, 3.776, 18.415], [2.092, 9.986, 22.314], [5.663, 9.087, 18.452], [3.844, 6.481, 19.739], [4.85, 4.622, 15.906], [5.707, 10.273, 20.138], [9.036, 5.097, 20.153], [1.273, 3.447, 14.108], [3.85, 0.904, 21.832], [2.092, 8.542, 23.842], [3.808, 1.33, 19.766], [7.263, 7.854, 18.182], [7.34, 0.904, 21.832], [0.345, 3.624, 22.019], [5.59, 8.545, 23.848], [2.096, 4.738, 22.307], [9.093, 6.101, 23.787], [5.595, 3.298, 23.834], [1.752, 6.982, 13.846], [3.055, 6.36, 14.916], [6.696, 9.227, 13.771], [7.583, 2.414, 17.905], [3.966, 0.632, 16.118], [0.29, 5.167, 18.261], [5.797, 7.292, 15.655], [5.703, 10.065, 16.396], [2.261, 0.055, 16.569], [9.618, 5.238, 15.086], [0.529, 6.528, 14.943], [9.448, 3.917, 16.322], [7.449, 7.982, 14.986], [0.328, 2.583, 18.204], [5.471, 2.066, 16.635], [3.809, 10.14, 14.518], [4.292, 6.38, 16.289], [2.036, 2.315, 20.031], [8.352, 6.341, 15.798], [3.061, 3.988, 14.811], [9.071, 2.397, 19.973], [7.555, 10.386, 18.148], [8.538, 9.044, 16.049], [7.088, 1.039, 16.532], [0.806, 7.946, 15.616]]}, "structure_after_r2SCAN": {"cell_angstrom": [10.5, 10.5, 29.0], "elements": "O O Si O O O O O O Si Si O Si Si Si O O O Si O O O Si O O O Si Si O O Si O O O Si O Si O O Si O O O O O Si O Si O Si Si O O Si Si Si O O O O O Si O O O O Si Si O O O O Hf O O Hf Hf O O Hf O O O Hf O O O O O O O O O Hf O O O Hf Hf O O Hf O Hf O O Hf O Hf O Hf O O O Hf O Hf Hf O O O O O Hf Hf O Hf Hf Hf Hf O O O O O O Hf O O O O Hf O O Be O O O Ta O O O O Ta O O Ta O O O Ta O O Ta O O O Ta Be", "tags": "0111101110000010111110111110000101101110001000100110001101101110110101012112212111112221121122221122211112222121211112222211211211111122112222221111111111111111111111111", "positions_angstrom": [[4.499, 5.243, 7.977], [1.852, 2.222, 9.56], [5.369, 4.845, 11.922], [8.473, 7.321, 13.211], [1.704, 8.77, 14.302], [5.368, 9.921, 7.806], [6.576, 5.499, 12.793], [9.834, 0.39, 10.17], [0.126, 6.212, 10.022], [0.792, 3.009, 8.627], [7.914, 2.068, 6.353], [8.447, 5.785, 8.486], [2.76, 0.124, 5.612], [0.438, 2.083, 5.842], [9.102, 6.628, 9.664], [2.792, 8.955, 5.199], [2.863, 9.693, 12.105], [8.996, 8.24, 9.39], [2.434, 10.066, 13.621], [8.194, 6.171, 10.91], [0.519, 8.583, 10.864], [0.823, 3.657, 5.458], [3.974, 10.094, 10.997], [6.205, 1.206, 9.77], [8.226, 9.475, 11.496], [8.125, 2.416, 10.978], [3.023, 2.544, 10.595], [3.788, 9.513, 8.0], [1.086, 4.467, 7.908], [6.609, 2.054, 5.348], [2.963, 7.455, 6.03], [5.072, 5.787, 10.623], [4.731, 3.863, 5.722], [5.774, 3.337, 11.458], [3.889, 5.456, 9.526], [4.02, 1.155, 5.194], [1.324, 7.051, 10.764], [1.491, 0.896, 13.663], [5.426, 9.441, 11.376], [8.201, 5.135, 7.029], [9.337, 1.757, 5.6], [6.716, 5.608, 6.46], [10.4, 2.189, 12.068], [8.079, 3.522, 7.057], [2.84, 0.066, 7.232], [6.01, 0.874, 8.222], [3.565, 3.924, 9.988], [5.057, 2.26, 5.88], [9.622, 5.495, 6.259], [9.61, 1.934, 10.682], [6.604, 2.003, 11.138], [3.342, 8.028, 7.507], [1.396, 0.926, 5.152], [5.08, 5.308, 6.447], [1.191, 2.346, 12.986], [8.096, 5.93, 12.465], [7.493, 1.018, 7.543], [3.943, 1.226, 10.817], [4.118, 4.702, 12.943], [1.676, 6.366, 6.047], [2.648, 6.511, 9.827], [6.794, 9.852, 12.194], [9.983, 3.028, 9.538], [4.261, 6.503, 5.649], [3.488, 9.496, 9.585], [9.13, 4.832, 13.1], [0.707, 5.04, 6.396], [9.559, 9.307, 10.512], [0.707, 1.94, 7.424], [2.444, 2.795, 12.078], [5.08, 1.998, 7.493], [6.558, 0.954, 12.366], [9.322, 5.055, 21.97], [4.215, 0.123, 17.939], [3.552, 2.443, 14.854], [4.07, 2.468, 23.076], [7.57, 2.469, 23.078], [0.44, 10.513, 18.04], [5.819, 6.417, 23.451], [2.244, 9.504, 17.958], [2.352, 10.567, 19.758], [5.795, 5.401, 19.909], [3.856, 2.781, 17.66], [9.388, 9.178, 17.843], [0.566, 9.191, 21.694], [9.323, 3.612, 23.5], [4.07, 9.19, 21.691], [1.7, 6.73, 12.275], [5.679, 7.894, 19.573], [4.074, 6.469, 21.492], [7.426, 5.061, 17.891], [4.097, 8.011, 17.405], [7.564, 9.189, 21.693], [9.315, 10.303, 21.978], [7.568, 6.47, 21.492], [9.316, 1.169, 23.45], [2.392, 5.296, 19.774], [0.622, 6.65, 19.405], [5.818, 10.307, 21.98], [7.574, 3.94, 21.684], [2.319, 3.61, 23.494], [0.537, 1.464, 19.42], [5.866, 2.588, 19.213], [5.774, 3.785, 17.48], [0.76, 8.301, 17.005], [0.57, 6.471, 21.491], [5.823, 5.057, 21.969], [5.819, 1.172, 23.457], [0.567, 7.714, 23.08], [9.239, 10.563, 19.856], [4.068, 7.715, 23.08], [4.378, 5.465, 17.824], [9.314, 8.858, 23.505], [2.467, 4.742, 16.18], [9.337, 4.034, 18.059], [2.282, 7.838, 19.29], [7.46, 6.523, 19.328], [0.568, 2.467, 23.074], [2.318, 6.415, 23.447], [4.072, 3.939, 21.682], [2.318, 1.168, 23.447], [0.566, 1.22, 21.491], [8.408, 1.309, 14.791], [7.649, 1.427, 19.422], [7.565, 7.714, 23.082], [9.556, 7.84, 19.282], [2.188, 4.01, 18.096], [2.318, 10.302, 21.975], [5.897, 9.29, 18.137], [4.088, 6.697, 19.406], [4.992, 4.73, 15.591], [5.944, 10.556, 19.8], [9.242, 5.348, 19.802], [1.2, 3.677, 14.006], [4.076, 1.22, 21.493], [2.318, 8.858, 23.503], [4.057, 1.559, 19.397], [7.497, 8.022, 17.884], [7.566, 1.22, 21.494], [0.57, 3.94, 21.68], [5.815, 8.861, 23.509], [2.322, 5.054, 21.969], [9.319, 6.417, 23.449], [5.821, 3.614, 23.495], [1.902, 7.164, 13.717], [3.273, 6.628, 14.592], [6.822, 9.204, 13.676], [7.805, 2.556, 17.492], [4.132, 0.863, 15.893], [0.502, 5.354, 17.931], [6.016, 7.33, 15.55], [5.864, 10.262, 16.107], [2.433, 0.266, 16.347], [9.933, 5.208, 14.777], [0.714, 6.634, 14.806], [9.639, 3.934, 16.028], [7.699, 7.962, 14.84], [0.598, 2.814, 17.891], [5.768, 2.27, 16.026], [3.901, 10.358, 14.318], [4.415, 6.517, 16.034], [2.332, 2.596, 19.684], [8.588, 6.288, 15.482], [3.145, 4.182, 14.51], [9.274, 2.64, 19.609], [7.734, 10.561, 17.814], [8.843, 9.065, 15.8], [7.342, 1.161, 16.139], [0.891, 8.04, 15.489]]}, "run_times": ["melt and quench of 2 cells with the learned potential PET-MAD, 64 runs (169 atoms): 2,091 to 5,476 s each on 4 vCPUs (AMD EPYC, Intel Xeon).", "r²SCAN relaxation, 128 runs (169 atoms): 141 to 1,250 s each on 16 vCPUs (AMD EPYC, Intel Xeon).", "HSE06 single point, 4 runs (169 atoms): 439 to 1,078 s each on 16 vCPUs (AMD EPYC, Intel Xeon)."]}